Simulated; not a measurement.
{"formula": "Sc(TeO3)F", "space_group": "Pnna", "property": "point defect", "of": {"defect": "F on O's site", "site": ["O", "8e", 0.0561, 0.5505, 0.5948]}, "method": {"name": "r²SCAN supercell at one k-point, searched from several starting structures in PBEsol, corrected for its size, and set against HSE06's band edges", "program": "VASP 6.6.1, with our DFT code for the band edges and the permittivity, and pydefect 0.10.1 for the correction"}, "notes": ["The remaining notes are on the crystal's structure and ground state.", "The gap in r²SCAN is typically 20 to 30% too narrow, by our tests."], "caution": "Some of these results are doubtful; see the notes after them.", "structure": {"cell": {"a": 5.796, "b": 22.125, "c": 5.538}, "sites": [["Sc", "4c", 0.25, 0, 0.1776], ["Sc", "4d", 0.072, 0.25, 0.25], ["Te", "8e", 0.2067, 0.6076, 0.8046], ["O", "8e", 0.0455, 0.1606, 0.3508], ["O", "8e", 0.0561, 0.5505, 0.5948], ["O", "8e", 0.1367, 0.5608, 0.0749], ["F", "8e", 0.1849, 0.7315, 0.5019]], "relaxed_in": "r²SCAN", "starting_structure": "a measured one from the Crystallography Open Database"}, "values": {"host_band_gap_eV": 4.59, "stable_charges": [1, 0, -1], "transition_levels": [{"charges": "+1/0", "above_valence_band_eV": 3.11, "below_conduction_band_eV": 1.48}, {"charges": "0/-1", "above_valence_band_eV": 3.26, "below_conduction_band_eV": 1.34}], "formation_energy_with_fermi_level_at_valence_band_top_eV": {"+1": -1.68, "0": 1.43, "-1": 4.68}, "formation_energy_with_fermi_level_in_mid_gap_eV": 0.61, "growth_for_these_energies": {"favours_the_defect": "most", "chemical_potentials_from_elements_at_0_K_eV": {"F": -3.11, "O": -1.59}, "in_equilibrium_with": ["elemental Te", "solid ScF₃ from the Materials Project", "solid TeO₂ from the Materials Project"]}, "opposite_growth": {"chemical_potentials_from_elements_at_0_K_eV": {"F": -2.95, "O": -1.1}, "in_equilibrium_with": ["solid TeO₂ from the Materials Project", "solid Sc₂TeO₆ from the Materials Project"], "adds_to_formation_energy_eV": 0.33}, "unpaired_electrons": {"+1": 0, "0": 1, "-1": 0}, "capture_of_a_carrier": {"charge_before": 0, "captures": "hole", "zero_phonon_line_eV": 3.11, "relaxation_energy_eV": 1.66, "mean_phonon_energy_meV": 50, "huang_rhys_factor": 32.9, "classical_barrier_to_nonradiative_capture_eV": 0.32, "emission_peak_if_radiative_eV": 1.45, "emission_width_at_300_K_eV": 0.79}}, "ground_state": {"method": "r²SCAN", "program": "our DFT code", "energy_above_hull_meV_per_atom": 0, "magnetic_order": "none"}, "notes_on_the_results": {"notes": ["Charges from +1 to −1 were calculated, in a supercell of 192 atoms whose images lie 11.6 Å apart. There, at one mean-value k-point, away from Γ, VASP relaxed 13 defect structures with PBEsol, and then, with r²SCAN, the best at each charge that the defect held. A relaxation stops, often at its first step in the second functional, once it is predicted to gain under 4 meV more in the first or 8 meV in the second, and that gain is counted. One that runs out of steps may have up to 50 meV left. The size correction (after Kumagai and Oba) uses a static permittivity taken as 11.1 to 14.3 by axis. In our DFT code's perturbation theory with r²SCAN a polar vibration is too near zero in frequency to fix the permittivity, and that vibration is taken as real and very soft. Of three sites it is on the one that is lowest at a charge of +1, by 0.19 and 0.37 eV in PBEsol. Its other charges were started only there, and on another site its levels may differ.", "Aligned by the mean electrostatic potential, HSE06's valence-band top lies 0.50 eV below r²SCAN's, and its conduction-band bottom 0.38 eV above r²SCAN's, whose gap is 3.72 eV with the supercell's settings. These values leave out spin–orbit coupling, which narrows the ground state's gap by 0.02 eV. Unless it is said below, a deep level stays put while those edges move, so its depth changes by that edge's shift.", "At a charge of +1, it has 2 Sc at 2.17 to 2.22 Å, 1 Te at 2.44 Å and 1 O at 2.51 Å, where O had 1 Te at 1.93 Å, 2 Sc at 2.15 to 2.19 Å and 1 O at 2.55 Å. At a charge of 0, with one unpaired electron and 60% of the atoms' spin on one Te, it has 2 Sc at 2.11 to 2.15 Å and 1 O at 2.48 Å, where O had 1 Te at 1.93 Å, 2 Sc at 2.15 to 2.19 Å and 1 O at 2.55 Å (of which 1 Te is now 2.59 Å away). At a charge of −1, it has 2 Sc at 2.12 Å and 1 O at 2.46 Å, where O had 1 Te at 1.93 Å, 2 Sc at 2.15 to 2.19 Å and 1 O at 2.55 Å (of which 1 Te is now 2.61 Å away).", "At a charge of 0 the defect can capture a hole from the valence-band top, which frees 3.11 eV. The atoms then move, by 5.0 amu^½ Å in mass-weighted distance, and give 1.66 eV to phonons, so the emission peaks at 1.45 eV. Of that relaxation, 0.22 eV is the correction for the cell's size, mostly for the ions' polarisation beyond it. The motion and its forces are only those within the cell. By the forces that set off that motion, the phonons' mean energy is 50 meV, and so the Huang–Rhys factor is 33. That makes the band 0.68 eV wide at half its height in the cold, and 0.79 eV at 300 K. The two states' parabolas cross 0.32 eV up, which is the classical barrier to capture without light. Any error in HSE06's gap passes into these energies. Stiff modes rule the phonons' mean energy, so the Huang–Rhys factor is a lower bound. The hole is taken from its band's edge, though by this method it first traps itself in this crystal, by 0.59 eV, which would lower the zero-phonon line by as much. In our tests in GaN, this method's emission peaks were 0.15 to 0.9 eV too low.", "F₂ and O₂ are taken as no richer than at 1000 K and 1 bar, and all else is at 0 K. With the Fermi level less than 1.68 eV above the valence-band top its energy is below zero, so it would form until it had pushed the Fermi level back.", "The charge 0 is stable by only 0.07 eV, which is within this method's error, so it may not be stable at all. Only the nearest neighbours are listed, so longer bonds may be left out. HSE06 often makes so wide a gap too narrow, by a few tenths of an eV or, in the widest, by over 2 eV, so levels may lie further from one edge or both than is given, and one just inside the true gap may be missed. The edges' error also passes into the formation energies of charged states, and of those with a shallow or localised carrier."], "on_the_method": {"known_error": "This sort of defect wasn't checked systematically, but donors' levels deeper than 0.1 eV were 0.4 eV from measured ones on average, and anion vacancies' 0.6 eV; formation energies were 0.5 eV off for Schottky and Frenkel pairs, nearly all in halides, and a like calculation of neutral oxygen vacancies was 0.8 eV off."}}, "run_times": {"this_property": ["Our DFT code, r²SCAN single point (48 atoms, 18 k-points): 24 s on 4 vCPUs (Intel Xeon).", "Our DFT code, HSE06 single point with band energies (48 atoms, 12 k-points, bands at 1 k-point): 3.4 min on 32 vCPUs (Intel Xeon).", "Our DFT code, r²SCAN single point with band energies (48 atoms, 30 k-points, bands at 4 k-points): 24 s on 16 vCPUs (Intel Xeon).", "Our DFT code, r²SCAN DFPT Γ-point phonons, permittivity and Born charges with their ground state (48 atoms, 18 k-points, further k-points of its own for the field's response): 3.6 min on 16 vCPUs (AMD EPYC).", "pydefect, finite-size charge corrections, 14 runs: 2 to 4 s each on 4 vCPUs, summing to 37 s.", "Its runs, timed or not, include those on the perfect crystal, and any on an element, but not those behind its hull of competing phases."]}}